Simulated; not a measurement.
{"formula": "La2Ni4CuAs3", "space_group": "P-4m2", "property": "electric field gradients and quadrupole couplings", "method": {"name": "r²SCAN", "program": "our DFT code", "known_error": "In our tests on 74 crystals, 83 quadrupole couplings of various elements lay typically 10% from the measured ones, and within 25% four times in five, though small ones can be far off."}, "notes": ["The gradients are for atoms at rest. Vzz is the tensor's principal value of largest size. A coupling is the size of eQVzz/h, for the isotope's tabulated quadrupole moment Q (Stone, IAEA, INDC(NDS)-0833, 2021). A site's number counts its element's sites in the structure's order."], "caution": "Some of these results are doubtful; see the notes after them.", "values": {"sites": {"La": {"Vzz_1e21_V_per_m2": -0.62, "asymmetry": 0.43, "isotope": "139La", "quadrupole_coupling_size_MHz": 3.09, "highest_NQR_line_MHz": 0.65}, "Ni1": {"Vzz_1e21_V_per_m2": 2.18, "asymmetry": 0.0, "isotope": "61Ni", "quadrupole_coupling_size_MHz": 8.55, "highest_NQR_line_MHz": 4.28}, "Ni2": {"Vzz_1e21_V_per_m2": 0.83, "asymmetry": 0.0, "isotope": "61Ni", "quadrupole_coupling_size_MHz": 3.25, "highest_NQR_line_MHz": 1.62}, "Ni3": {"Vzz_1e21_V_per_m2": -2.23, "asymmetry": 0.67, "isotope": "61Ni", "quadrupole_coupling_size_MHz": 8.72, "highest_NQR_line_MHz": 4.67}, "Cu": {"Vzz_1e21_V_per_m2": 3.0, "asymmetry": 0.0, "Vzz_axis": "along c", "isotope": "63Cu", "quadrupole_coupling_size_MHz": 15.9, "highest_NQR_line_MHz": 7.97}, "As1": {"Vzz_1e21_V_per_m2": -6.3, "asymmetry": 0.0, "isotope": "75As", "quadrupole_coupling_size_MHz": 47.4, "highest_NQR_line_MHz": 23.7}, "As2": {"Vzz_1e21_V_per_m2": 2.58, "asymmetry": 0.79, "isotope": "75As", "quadrupole_coupling_size_MHz": 19.4, "highest_NQR_line_MHz": 10.7}}}, "structure": {"cell": {"a": 4.175, "c": 9.525}, "sites": [["La", "2g", 0, 0.5, 0.248], ["Ni", "1a", 0, 0, 0], ["Ni", "1b", 0.5, 0.5, 0], ["Ni", "2g", 0, 0.5, 0.6189], ["Cu", "1c", 0.5, 0.5, 0.5], ["As", "1d", 0, 0, 0.5], ["As", "2g", 0, 0.5, 0.8704]], "relaxed_in": "r²SCAN", "starting_structure": "a calculated one from the Alexandria database"}, "ground_state": {"method": "r²SCAN", "program": "our DFT code", "energy_above_hull_meV_per_atom": 29, "magnetic_order": "none"}, "notes_on_the_results": {"notes": ["By Löwdin's projections, Cu's d orbitals hold 9.75 electrons, and dxy + dx²−y² − (dxz + dyz)/2 − dz² is 0.00, with z along the axis of Vzz. These counts move charge from anions to cations, so they compare only between sites with like neighbours, and to about 0.03 electron. A positive imbalance makes Vzz more positive, but uneven p orbitals, which aren't counted, often outweigh it.", "The gradient at Ni1, Ni2 and Ni3 is less sure than the known error says. In our repeats of gradients over 0.3 × 10²¹ V/m² that passed our other checks, our DFT code's and VASP's sizes differed by over a quarter at 17 of 48 sites of Ni and 12 of 44 of Ir, against 4% of all others.", "At La, Ni1, Ni2, Ni3, As1 and As2, a coarser mesh of k-points may change the gradient by up to a quarter, or by 0.04 × 10²¹ V/m² where it is small."]}, "run_times": {"this_property": ["Our DFT code, r²SCAN single point with electric field gradients (10 atoms, 2,352 k-points): 45 s on 16 vCPUs (AMD EPYC).", "Our DFT code, r²SCAN single point with electric field gradients (10 atoms, 1,152 k-points): 94 s on 4 vCPUs (AMD EPYC).", "Our DFT code, r²SCAN single point (10 atoms, 576 k-points): 76 s on 4 vCPUs (AMD EPYC).", "Together these used 23 vCPU-minutes."]}}